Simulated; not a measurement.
{"formula": "Y4Pt3Cu", "space_group": "Pm", "property": "electric field gradients and quadrupole couplings", "method": {"name": "r²SCAN", "program": "dft", "known_error": "These runs use's own PAW data, which differ from the ground state's."}, "notes": ["The gradients are for atoms at rest. Vzz is the tensor's principal value of largest size. A coupling is the size of eQVzz/h, for the isotope's tabulated quadrupole moment Q (Stone, IAEA, INDC(NDS)-0833, 2021). A site's number counts its element's sites in the structure's order.", "Spin–orbit coupling is left out, which can move the gradients at and beside Pt. In our tests it moved some heavy elements' by next to nothing, and Bi's in Bi₂Se₃ by over half."], "caution": "Some of these results are doubtful; see the notes after them.", "structure": {"cell": {"a": 5.54, "b": 4.479, "c": 7.09, "beta": 90.33}, "sites": [["Y", "1a", 0, 0, 0], ["Y", "1a", 0.225, 0, 0.4887], ["Y", "1b", 0.502, 0.5, 0.8615], ["Y", "1b", 0.7154, 0.5, 0.359], ["Pt", "1a", 0.514, 0, 0.1306], ["Pt", "1a", 0.7315, 0, 0.644], ["Pt", "1b", 0.2007, 0.5, 0.2214], ["Cu", "1b", 0.9941, 0.5, 0.7122]], "relaxed_in": "r²SCAN", "starting_structure": "a calculated one, made by putting other elements into a structure from the Materials Project or the Crystallography Open Database and relaxing it with the learned potential PET-OMat"}, "values": {"sites": {"Y1": {"Vzz_1e21_V_per_m2": -5.59, "asymmetry": 0.48}, "Y2": {"Vzz_1e21_V_per_m2": -3.91, "asymmetry": 0.57}, "Y3": {"Vzz_1e21_V_per_m2": 7.05, "asymmetry": 0.41}, "Y4": {"Vzz_1e21_V_per_m2": 3.08, "asymmetry": 0.94}, "Pt1": {"Vzz_1e21_V_per_m2": -16.8, "asymmetry": 0.87, "Vzz_axis": "along b"}, "Pt2": {"Vzz_1e21_V_per_m2": -23.5, "asymmetry": 0.8, "Vzz_axis": "along b"}, "Pt3": {"Vzz_1e21_V_per_m2": 14.9, "asymmetry": 0.94, "Vzz_axis": "at 79° to its shortest bond (to Y)"}, "Cu": {"Vzz_1e21_V_per_m2": -5.15, "asymmetry": 0.69, "isotope": "63Cu", "quadrupole_coupling_size_MHz": 27.4, "highest_NQR_line_MHz": 14.8}}}, "ground_state": {"method": "r²SCAN", "program": "dft", "energy_above_hull_meV_per_atom": 0, "magnetic_order": "none"}, "notes_on_the_results": {"notes": ["By Löwdin's projections in the DFT code, Pt1's d orbitals hold 9.06 electrons, and dxy + dx²−y² − (dxz + dyz)/2 − dz² is +0.02, with z along the axis of Vzz; Pt2's d orbitals hold 9.07 electrons, and dxy + dx²−y² − (dxz + dyz)/2 − dz² is +0.01, with z along the axis of Vzz; Pt3's d orbitals hold 9.05 electrons, and dxy + dx²−y² − (dxz + dyz)/2 − dz² is −0.03, with z along the axis of Vzz. These counts move charge from anions to cations, so they compare only between sites with like neighbours, and to about 0.03 electron. A positive imbalance makes Vzz more positive, but uneven p orbitals, which aren't counted, often outweigh it.", "The gradient at Pt1, Pt2 and Pt3 is what is left of large parts that cancel.", "At Y1, Y2, Y3, Y4 and Cu, a coarser mesh of k-points may change the gradient by up to a quarter, or by 0.04 × 10²¹ V/m² where it is small.", "We haven't compared a gradient at Pt1, Pt2 and Pt3 with measurement, so the known error doesn't cover it.", "Where the asymmetry is near 1, Vzz's sign and axis say little."]}, "run_times": {"this_property": ["r²SCAN single point with electric field gradients (8 atoms, 2,160 k-points): 38 s on 16 vCPUs (AMD EPYC).", "r²SCAN single point with electric field gradients on a coarser k-mesh as a check (8 atoms, 1,008 k-points): 3.1 min on 4 vCPUs (Intel Xeon).", "r²SCAN single point (8 atoms, 480 k-points): 24 s on 16 vCPUs (AMD EPYC).", "Together these used 29 vCPU-minutes."]}}